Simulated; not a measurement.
{"series": "H in the O vacancy → the vacancy + H on a nearby anion, in a cell of charge +1, at the vacancy that O74 leaves in a stack of amorphous Al₂O₃ on amorphous InGa₃Zn₂O₈, and in stacks made from the same glass, by the channel's share of In among In and Ga", "what_changes": "the channel's share of In among In and Ga, and with it the glass's own bonds and built-in field, as it rearranged when its cations were replaced. So a change between members is partly an accident of this small cell, and needn't have the sign of the mean over a film", "about": "These values are gathered from the members' own records, and the series may have further members that aren't given here. A pair of members is compared in the methods that have both. The methods disagree on it if two put it in opposite orders, each by more than any stated margin, and it's otherwise too close to tell if one is within that margin. Signs are counted likewise. A percentage is null where the mean size is within the margin. Agreement between methods doesn't show that they're right.", "quantities": [{"quantity": "the barrier from the start, in eV", "methods_and_checks": ["Plane-wave PAW DFT, with waves that fade out about a cutoff of 510 eV and end at 561, the one k-point (¼, ¼, ¼) and 0.01 eV of Gaussian smearing. A learned potential proposed each route, and r²SCAN and HSE06 each relaxed its ends and its elastic band, unless a member's note says otherwise. The other hybrids are single points on HSE06's path, and the other functionals on r²SCAN's. Each member has its own lowest route, so the partner atoms can differ, as well as what the series changes. A route has a start and an end. Each is this route's own local minimum, with the reactants or the products side by side, and their lowest form can lie well under it. Against 10 measured activation energies of H₂'s reaction with dangling bonds and of the H's loss, with zero-point terms, HSE06 was 0.35 eV off on average (16% of their size). That missed our marks, but beat predicting no change between like cases. The others' mean misses were: HISS 0.36 eV (17%), r²SCAN 0.39 eV (18%). At the Si and Ge of a channel, its barriers counted from H₂ in the gas were on average 0.33 eV too low (21%), and its energies to free an H atom 0.48 eV too high (18%). Some of the measured barriers count from H₂ dissolved in the oxide, which could move that first error by 0.1 eV (6%) either way. Those are all in Si, SiGe, SiC or SiO₂, and no other material's, passivant's or step's energy was checked."], "members": [{"member": "25%: a vacancy of O, with amorphous InGa₃Zn₂O₈", "note": "In r²SCAN another route's end, with the products placed otherwise, lies 0.15 eV under this one's, so the barrier from there is that much higher. The two paths differ in whether Al168–O250 changes, so some of the functionals' spread may come from that.", "HSE06": 0.93, "HISS": 1.16, "r²SCAN": 0.9}, {"member": "50%: a vacancy of O, with amorphous InGaZnO₄", "note": "In r²SCAN another route's start, with the reactants placed otherwise, lies 0.34 eV under this one's, so the barrier from there is that much higher. In r²SCAN another route's end, with the products placed otherwise, lies 0.21 eV under this one's, so the barrier from there is that much higher.", "HSE06": 1.33, "HISS": 1.53, "r²SCAN": 1.2}, {"member": "75%: a vacancy of O, with amorphous In₃GaZn₂O₈", "note": "In HSE06 and r²SCAN the program warned that an end may lie above its minimum, which would make the barrier from it too low. In HSE06 the path passes a well of at least 0.34 eV, so it is more than one step, and only one of its tops was climbed. In r²SCAN an atom over 5 Å away moves by over 0.4 Å between the ends, so the energies may include a change in the stack itself. In r²SCAN the path passes a well of at least 0.36 eV, so it is more than one step, and only one of its tops was climbed. In r²SCAN the path dips at least 0.06 eV under its end on that side of the top, so the barrier from that dip is higher. In r²SCAN another route's end, with the products placed otherwise, lies 0.35 eV under this one's, so the barrier from there is that much higher. The two paths differ in whether Al170–O222 changes, so some of the functionals' spread may come from that.", "HSE06": 1.37, "HISS": 1.59, "r²SCAN": 1.29}], "agreement": {"margin": 0.05, "all methods": {"on_each_member's_sign": {"agree": 3, "disagree": 0}, "on_each_pair's_order": {"agree": 2, "disagree": 0, "too_close_to_tell": 1}}, "HISS against HSE06": {"on_each_member's_sign": {"agree": 3, "disagree": 0}, "on_each_pair's_order": {"agree": 2, "disagree": 0, "too_close_to_tell": 1}, "mean_difference": 0.217, "mean_absolute_difference_as_percent_of_the_mean_size": 17.9, "mean_absolute_difference_in_changes_between_members_as_percent_of_their_mean_size": 6.8}, "r²SCAN against HSE06": {"on_each_member's_sign": {"agree": 3, "disagree": 0}, "on_each_pair's_order": {"agree": 2, "disagree": 0, "too_close_to_tell": 1}, "mean_difference": -0.08, "mean_absolute_difference_as_percent_of_the_mean_size": 6.6, "mean_absolute_difference_in_changes_between_members_as_percent_of_their_mean_size": 22.7}}}, {"quantity": "the reverse barrier, in eV", "methods_and_checks": ["Plane-wave PAW DFT, with waves that fade out about a cutoff of 510 eV and end at 561, the one k-point (¼, ¼, ¼) and 0.01 eV of Gaussian smearing. A learned potential proposed each route, and r²SCAN and HSE06 each relaxed its ends and its elastic band, unless a member's note says otherwise. The other hybrids are single points on HSE06's path, and the other functionals on r²SCAN's. Each member has its own lowest route, so the partner atoms can differ, as well as what the series changes. A route has a start and an end. Each is this route's own local minimum, with the reactants or the products side by side, and their lowest form can lie well under it. Against 10 measured activation energies of H₂'s reaction with dangling bonds and of the H's loss, with zero-point terms, HSE06 was 0.35 eV off on average (16% of their size). That missed our marks, but beat predicting no change between like cases. The others' mean misses were: HISS 0.36 eV (17%), r²SCAN 0.39 eV (18%). At the Si and Ge of a channel, its barriers counted from H₂ in the gas were on average 0.33 eV too low (21%), and its energies to free an H atom 0.48 eV too high (18%). Some of the measured barriers count from H₂ dissolved in the oxide, which could move that first error by 0.1 eV (6%) either way. Those are all in Si, SiGe, SiC or SiO₂, and no other material's, passivant's or step's energy was checked."], "members": [{"member": "25%: a vacancy of O, with amorphous InGa₃Zn₂O₈", "note": "In r²SCAN another route's end, with the products placed otherwise, lies 0.15 eV under this one's, so the barrier from there is that much higher. The two paths differ in whether Al168–O250 changes, so some of the functionals' spread may come from that.", "HSE06": 0.92, "HISS": 0.94, "r²SCAN": 0.8}, {"member": "50%: a vacancy of O, with amorphous InGaZnO₄", "note": "In r²SCAN another route's start, with the reactants placed otherwise, lies 0.34 eV under this one's, so the barrier from there is that much higher. In r²SCAN another route's end, with the products placed otherwise, lies 0.21 eV under this one's, so the barrier from there is that much higher.", "HSE06": 1.17, "HISS": 1.38, "r²SCAN": 0.94}, {"member": "75%: a vacancy of O, with amorphous In₃GaZn₂O₈", "note": "In HSE06 and r²SCAN the program warned that an end may lie above its minimum, which would make the barrier from it too low. In HSE06 the path passes a well of at least 0.34 eV, so it is more than one step, and only one of its tops was climbed. In r²SCAN an atom over 5 Å away moves by over 0.4 Å between the ends, so the energies may include a change in the stack itself. In r²SCAN the path passes a well of at least 0.36 eV, so it is more than one step, and only one of its tops was climbed. In r²SCAN the path dips at least 0.06 eV under its end on that side of the top, so the barrier from that dip is higher. In r²SCAN another route's end, with the products placed otherwise, lies 0.35 eV under this one's, so the barrier from there is that much higher. The two paths differ in whether Al170–O222 changes, so some of the functionals' spread may come from that.", "HSE06": 1.34, "HISS": 1.49, "r²SCAN": 1.13}], "agreement": {"margin": 0.05, "all methods": {"on_each_member's_sign": {"agree": 3, "disagree": 0}, "on_each_pair's_order": {"agree": 3, "disagree": 0}}, "HISS against HSE06": {"on_each_member's_sign": {"agree": 3, "disagree": 0}, "on_each_pair's_order": {"agree": 3, "disagree": 0}, "mean_difference": 0.127, "mean_absolute_difference_as_percent_of_the_mean_size": 11.1, "mean_absolute_difference_in_changes_between_members_as_percent_of_their_mean_size": 45.2}, "r²SCAN against HSE06": {"on_each_member's_sign": {"agree": 3, "disagree": 0}, "on_each_pair's_order": {"agree": 3, "disagree": 0}, "mean_difference": -0.187, "mean_absolute_difference_as_percent_of_the_mean_size": 16.3, "mean_absolute_difference_in_changes_between_members_as_percent_of_their_mean_size": 26.2}}}, {"quantity": "the reaction energy, in eV", "methods_and_checks": ["Plane-wave PAW DFT, with waves that fade out about a cutoff of 510 eV and end at 561, the one k-point (¼, ¼, ¼) and 0.01 eV of Gaussian smearing. A learned potential proposed each route, and r²SCAN and HSE06 each relaxed its ends and its elastic band, unless a member's note says otherwise. The other hybrids are single points on HSE06's path, and the other functionals on r²SCAN's. Each member has its own lowest route, so the partner atoms can differ, as well as what the series changes. A route has a start and an end. Each is this route's own local minimum, with the reactants or the products side by side, and their lowest form can lie well under it. Against 10 measured activation energies of H₂'s reaction with dangling bonds and of the H's loss, with zero-point terms, HSE06 was 0.35 eV off on average (16% of their size). That missed our marks, but beat predicting no change between like cases. The others' mean misses were: HISS 0.36 eV (17%), r²SCAN 0.39 eV (18%). At the Si and Ge of a channel, its barriers counted from H₂ in the gas were on average 0.33 eV too low (21%), and its energies to free an H atom 0.48 eV too high (18%). Some of the measured barriers count from H₂ dissolved in the oxide, which could move that first error by 0.1 eV (6%) either way. Those are all in Si, SiGe, SiC or SiO₂, and no other material's, passivant's or step's energy was checked."], "members": [{"member": "25%: a vacancy of O, with amorphous InGa₃Zn₂O₈", "note": "In r²SCAN another route's end, with the products placed otherwise, lies 0.15 eV under this one's, so the barrier from there is that much higher. The two paths differ in whether Al168–O250 changes, so some of the functionals' spread may come from that.", "HSE06": 0.01, "HISS": 0.22, "r²SCAN": 0.1}, {"member": "50%: a vacancy of O, with amorphous InGaZnO₄", "note": "In r²SCAN another route's start, with the reactants placed otherwise, lies 0.34 eV under this one's, so the barrier from there is that much higher. In r²SCAN another route's end, with the products placed otherwise, lies 0.21 eV under this one's, so the barrier from there is that much higher.", "HSE06": 0.16, "HISS": 0.15, "r²SCAN": 0.26}, {"member": "75%: a vacancy of O, with amorphous In₃GaZn₂O₈", "note": "In HSE06 and r²SCAN the program warned that an end may lie above its minimum, which would make the barrier from it too low. In HSE06 the path passes a well of at least 0.34 eV, so it is more than one step, and only one of its tops was climbed. In r²SCAN an atom over 5 Å away moves by over 0.4 Å between the ends, so the energies may include a change in the stack itself. In r²SCAN the path passes a well of at least 0.36 eV, so it is more than one step, and only one of its tops was climbed. In r²SCAN the path dips at least 0.06 eV under its end on that side of the top, so the barrier from that dip is higher. In r²SCAN another route's end, with the products placed otherwise, lies 0.35 eV under this one's, so the barrier from there is that much higher. The two paths differ in whether Al170–O222 changes, so some of the functionals' spread may come from that.", "HSE06": 0.03, "HISS": 0.1, "r²SCAN": 0.15}], "agreement": {"margin": 0.05, "all methods": {"on_each_member's_sign": {"agree": 1, "disagree": 0, "too_close_to_tell": 2}, "on_each_pair's_order": {"agree": 0, "disagree": 1, "too_close_to_tell": 2}}, "HISS against HSE06": {"on_each_member's_sign": {"agree": 1, "disagree": 0, "too_close_to_tell": 2}, "on_each_pair's_order": {"agree": 0, "disagree": 1, "too_close_to_tell": 2}, "mean_difference": 0.09, "mean_absolute_difference_as_percent_of_the_mean_size": 145.0, "mean_absolute_difference_in_changes_between_members_as_percent_of_their_mean_size": 146.7}, "r²SCAN against HSE06": {"on_each_member's_sign": {"agree": 1, "disagree": 0, "too_close_to_tell": 2}, "on_each_pair's_order": {"agree": 2, "disagree": 0, "too_close_to_tell": 1}, "mean_difference": 0.103, "mean_absolute_difference_as_percent_of_the_mean_size": 155.0, "mean_absolute_difference_in_changes_between_members_as_percent_of_their_mean_size": 20.0}}}]}